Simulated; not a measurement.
{"formula": "ZrSe", "space_group": "P-6m2", "property": "surface energy and work function", "of": {"face": "(1 0 -1 1)", "terminations": ["Se, with Zr at 0.39 Å beneath it as cut", "Zr, with Se at 0.39 Å beneath it as cut"]}, "method": {"name": "r²SCAN on a slab", "program": "dft", "known_error": "In our r²SCAN tests, work functions were 0.2 eV too low on average and up to 0.7 (37 faces of 16 crystals), and five elements' mean surface energies within 21% of measurement; compounds' are untested."}, "notes": ["The surface stress is rough: in our test on one face of a metal, it went from 0.8 to 1.9 N/m with the mesh and the thickness.", "The slab's two sides differ, so its energy and stress are their means, and any pair of numbers is in the order of the terminations.", "The slab is bare and stoichiometric. A learned potential (PET-OMat) chose its cut and starting positions, from which r²SCAN relaxed it, with its middle held. A reconstruction may have been missed, and no other thickness was tried."], "structure": {"cell": {"a": 3.579, "c": 3.627}, "sites": [["Zr", "1a", 0, 0, 0], ["Se", "1d", "1/3", "2/3", 0.5]], "relaxed_in": "r²SCAN", "starting_structure": "a calculated one from the Materials Project", "slab": {"atoms": 14, "thickness_A": 16.5, "surface_cell": {"a": 3.58, "b": 5.1, "gamma": 69.4}}}, "values": {"mean_surface_energy_J_per_m2": 1.41, "work_function_eV": [3.57, 2.9], "mean_tensile_surface_stress_averaged_over_directions_N_per_m": 1.5, "outer_atoms_move_out_from_slab_middle_A": [{"Se": 0.08}, {"Zr": -0.18}]}, "ground_state": {"method": "r²SCAN", "program": "dft", "energy_above_hull_meV_per_atom": 0, "magnetic_order": "none"}, "notes_on_the_results": {"notes": ["The cut breaks 17.6 Zr–Se (2.75 Å) and 17.6 Zr–Zr (3.58 to 3.63 Å) bonds per nm², for the two new faces together."]}, "run_times": {"this_property": ["The learned potential PET-OMat, first guess at the structure, which DFT may not use (2 atoms): 9 s on 4 vCPUs (Intel Xeon).", "The learned potential PET-OMat, screening and relaxations of candidate slabs, 3 runs (at most 112 atoms): from 19 s (1 face) to 53 s (12 faces) on 16 vCPUs, summing to 97 s.", "r²SCAN relaxation in a fixed cell (10 atoms, 110 k-points, cell with vacuum, 6 steps): 32 s on 4 vCPUs (Intel Xeon 6975P-C).", "r²SCAN single point, 3 runs: from 34 s (2 atoms, 5,040 k-points) to 54 s (2 atoms, 7,168 k-points) on 4 vCPUs, summing to 2.3 min.", "r²SCAN relaxation in a fixed cell (16 atoms, 66 k-points, cell with vacuum, 5 steps): 1.9 min on 4 vCPUs (Intel Xeon Platinum 8375C).", "r²SCAN relaxation in a fixed cell (14 atoms, 121 k-points, cell with vacuum, 7 steps): 5 s on one H100 GPU.", "r²SCAN single point, 3 runs: from 43 s (4 atoms, 2,592 k-points) to 84 s (14 atoms, 256 k-points, cell with vacuum) on 4 vCPUs (Intel Xeon), summing to 3.2 min.", "Together these used 58 vCPU-minutes and 5 s of an H100.", "These runs were for 3 cuts of its faces together."]}}